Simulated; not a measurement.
{"what": "The passage of one Cd atom through monolayer 1T-PtSe₂ with one Pt vacancy.", "series": ["Metals through monolayer 1T-PtSe₂ with one Pt vacancy (the metal changes)", "Cd through openings in monolayer 1T-PtSe₂ (the opening changes)", "Cd through sheets with one metal vacancy (the sheet changes)"], "method": "Plane-wave PAW DFT in our DFT code, with a smooth cutoff about 570 eV, Gaussian smearing of 0.01 eV, a dipole correction and a search for lower electronic states at each minimum and top. Structures, and every value that names no other method, are from r²SCAN+rVV10 on Γ alone, at its own lattice constant. The values of HSE06+rVV10, rev-vdW-DF2, RPBE are single points at those structures, and not their own minima or saddles. HSE06's rVV10 has our DFT code's own fitted damping. RPBE has no dispersion. Each value under energies includes the change that r²SCAN+rVV10 gave on a Γ-centred 3×3 k-mesh. The periodic cell is neutral, with one guest, and the sheet free-standing, with no substrate, metal film or field. Energies are static, with no zero-point or thermal terms, and with collinear spin and no spin–orbit coupling.", "search": "The learned potential PET-MAD-S 1.6 proposed the structures: it dropped the atom on up to ten spots of each face (or of one, where they're alike) and put it at 16 random places in the sheet, all within 2.7 Å of the defect's middle, and relaxed 2 ways through, of which 1 had its minima relaxed in DFT. The minima and tops given here were then relaxed in r²SCAN+rVV10, with every atom free and the cell fixed, the tops by a climbing elastic band. The atom was also dropped into the widest channel in r²SCAN+rVV10 itself. The path is the lowest over all those hops, which may be joined through copies by symmetry. Hops that looked far lower than the highest weren't climbed. No path was tried on which the atom stays behind in place of one of the sheet's, so a lower route may exist. In the empty opening one Se has moved into the Pt site. If no minimum had that Se back and the guest on that site, one was started so.", "lab_check": "The barriers are unchecked, as we found no measured one for a metal's passage through a known opening. Against related measurements, mostly on supported sheets or bulk crystals, r²SCAN+rVV10 missed two of our marks. Taking a top under the free atom's energy plus 0.3 eV as passable, it gave 4 of 5 reported outcomes (3 of them inferred with DFT's help), but not the only one that was blocked, Au at bilayer silica. For K on graphene it gave a binding 46% (0.46 eV) stronger, and a height just over 7% lower, than those on graphite, against marks of 25% and 7%. It met our marks on 6 bond lengths in graphene's holes (1.2% off on average; 4 are EXAFS fits of N-doped carbon powders) and on adatoms' sites and magnetism (5 of 6 right, but not Co's site).", "known_errors": "The search can miss a lower path or minimum. A second one, with other random starts and twice the effort, moved 5 of 58 random cases' barriers by over 0.1 eV: one down by 0.4 eV (53%), and four up by 8 to 14%. Another learned potential led DFT to a barrier over 0.1 eV lower in 2 of 27 (by 4 to 5%), and to such a deeper minimum in 1 of 28 (by 7% of its binding). Cells about twice as large moved 10 barriers by 0.05 eV on average (1.5% of their mean, but 45% of the smallest), and their binding energies by up to 7%, though the cases that depend most on the k-mesh weren't among them. In 4 cases VASP, on the same structures, differed by up to 0.02 eV in the barrier (at most 8%) and up to 0.13 eV in the binding energy (29% of that one).", "definitions": "A minimum counts if the guest has pulled none of the sheet's atoms from its place and lies within 3.5 Å of the defect's axis, or else only where no other was found. A landing is the lowest such one that an atom dropped from that side relaxed into, which can lie within the sheet, or at which the proposed paths stopped at over 1.8 Å from the middle on that side, if the way from there has the same top. A barrier is the path's top over that landing, so it leaves out the energy to get away again afterwards. The binding energy is the free atom's and the empty sheet's, less that of the deepest minimum that counts, which needn't lie on the path. A height is over the sheet's middle plane, as that lies about the atom. The solid metal is hcp Cd. Here the atoms also count as in their places if all are within 1 Å of their sites in the perfect lattice, though moves and changed bonds count from the rebuilt empty opening.", "doubts": ["Some of these results are doubtful; see the notes after them."], "empty_sheet": {"cell": "Se32Pt15", "unstrained_lattice_constant_A": 3.684, "faces_are_alike": false, "widest_straight_channel_radius_to_the_nuclei_A": 1.81, "cell_moment_muB": {"r²SCAN+rVV10": 0.0, "HSE06+rVV10": 0.0, "rev-vdW-DF2": 0.0, "RPBE": 0.0}, "highest_filled_and_lowest_empty_level_from_the_upper_vacuum_eV": {"r²SCAN+rVV10": [-5.44, -4.6], "HSE06+rVV10": [-5.63, -4.49]}, "about": "This is the lowest form that was found from starts near the plain cut. One whose atoms have hopped to other sites could be lower.", "largest_move_as_the_opening_relaxed_A": 2.25, "rebuilt": "Its lowest form that was found, which is used here, has moved one Se from a height of -1.3 to -0.2 Å."}, "free_atom_moment_muB": {"r²SCAN+rVV10": 0.0, "HSE06+rVV10": 0.0, "rev-vdW-DF2": 0.0, "RPBE": 0.0}, "outcome": "A trap lies on the path, out of which the atom has to climb about 2.0 eV in r²SCAN+rVV10, more than the barrier from above. On the way from below the atom meets a trap, out of which it has to climb about 2.0 eV in r²SCAN+rVV10, more than the barrier from that side. A negative barrier means that those single points put the top's structure under the landing's, so that they show no barrier at that structure. In r²SCAN+rVV10 the opening holds the atom 2.9 eV more tightly than the perfect sheet does, so getting away costs more than passing.", "energies": {"barrier_from_above_eV": {"r²SCAN+rVV10": -0.19, "HSE06+rVV10": -0.16, "rev-vdW-DF2": 0.23, "RPBE": 0.35}, "barrier_from_below_eV": {"rev-vdW-DF2": 0.8, "RPBE": 0.7}, "binding_energy_eV": {"r²SCAN+rVV10": 3.19, "HSE06+rVV10": 3.15, "rev-vdW-DF2": 2.1, "RPBE": 1.38}, "top_over_the_free_atom_eV": {"r²SCAN+rVV10": -0.5, "HSE06+rVV10": -0.45, "rev-vdW-DF2": 0.13, "RPBE": 0.73}, "top_over_the_deepest_minimum_eV": {"r²SCAN+rVV10": 2.69, "HSE06+rVV10": 2.7, "rev-vdW-DF2": 2.23, "RPBE": 2.1}, "deepest_minimum_over_the_solid_metal_eV": {"r²SCAN+rVV10": -1.86}, "top_over_the_solid_metal_eV": {"r²SCAN+rVV10": 0.82}, "deepest_minimum_over_an_adatom_on_the_perfect_sheet_eV": {"r²SCAN+rVV10": -2.9, "HSE06+rVV10": -2.89, "rev-vdW-DF2": -2.02, "RPBE": -1.78}, "top_over_an_adatom_on_the_perfect_sheet_eV": {"r²SCAN+rVV10": -0.22, "HSE06+rVV10": -0.19, "rev-vdW-DF2": 0.21, "RPBE": 0.32}}, "landing_from_above": {"height_A": 3.26, "nearest_neighbours_A": {"Se": [2.89, 2.89, 2.9]}, "guest_hirshfeld_moment_muB": 0.0, "guest_bader_charge_e": 0.37, "largest_move_of_a_sheet_atom_A": 0.08, "cell_moment_muB": {"r²SCAN+rVV10": 0.0, "HSE06+rVV10": 0.0, "rev-vdW-DF2": 0.0, "RPBE": 0.0}, "highest_filled_and_lowest_empty_level_from_the_upper_vacuum_eV": {"r²SCAN+rVV10": [-5.17, -4.42], "HSE06+rVV10": [-5.29, -4.28]}}, "landing_from_below": {"height_A": -1.6, "nearest_neighbours_A": {"Pt": [2.67, 2.67], "Se": [2.68]}, "guest_hirshfeld_moment_muB": 0.07, "guest_bader_charge_e": 0.62, "largest_move_of_a_sheet_atom_A": 0.32, "cell_moment_muB": {"r²SCAN+rVV10": 2.0, "HSE06+rVV10": 2.0, "rev-vdW-DF2": 2.0, "RPBE": 2.0}, "highest_filled_and_lowest_empty_level_from_the_upper_vacuum_eV": {"r²SCAN+rVV10": [-5.32, -4.84], "HSE06+rVV10": [-5.62, -4.74]}}, "deepest_minimum": {"height_A": -0.01, "nearest_neighbours_A": {"Se": [2.69, 2.69, 2.69, 2.69, 2.69, 2.69]}, "guest_hirshfeld_moment_muB": 0.08, "guest_bader_charge_e": 0.77, "sheet_bonds_opened": ["Se–Se from 2.60 to 3.61 Å", "Se–Se from 2.61 to 5.38 Å", "Se–Se from 2.68 to 3.99 Å", "Se–Se from 2.68 to 4.00 Å", "Se–Se from 2.60 to 3.61 Å"], "sheet_bonds_made": ["Pt–Se from 3.55 to 2.50 Å", "Pt–Se from 3.55 to 2.50 Å"], "largest_move_of_a_sheet_atom_A": 2.44, "cell_moment_muB": {"r²SCAN+rVV10": 2.0, "HSE06+rVV10": 2.0, "rev-vdW-DF2": 2.0, "RPBE": 2.0}, "highest_filled_and_lowest_empty_level_from_the_upper_vacuum_eV": {"r²SCAN+rVV10": [-5.79, -5.59], "HSE06+rVV10": [-5.96, -5.54]}}, "top_of_the_path": {"height_A": -1.47, "nearest_neighbours_A": {"Se": [2.6], "Pt": [2.63, 2.63]}, "guest_hirshfeld_moment_muB": 0.0, "guest_bader_charge_e": 0.68, "sheet_bonds_opened": ["Se–Se from 2.60 to 3.65 Å", "Se–Se from 2.61 to 3.62 Å", "Se–Se from 2.60 to 3.65 Å"], "largest_move_of_a_sheet_atom_A": 1.3, "cell_moment_muB": {"r²SCAN+rVV10": 0.0, "HSE06+rVV10": 0.0, "rev-vdW-DF2": 0.0, "RPBE": 0.0}, "highest_filled_and_lowest_empty_level_from_the_upper_vacuum_eV": {"r²SCAN+rVV10": [-5.33, -4.96], "HSE06+rVV10": [-5.59, -4.9]}, "energy_of_bending_the_sheet_alone_eV": 1.26}, "path": {"about": "From above to below, in r²SCAN+rVV10, without the finer mesh. Energies count from the landing from above, and the images' include the smearing's entropy.", "steps": [{"minimum_eV": 0.0, "height_A": 3.26, "nearest_neighbours_A": {"Se": [2.89, 2.89, 2.9]}}, {"hop": "climbed", "top_eV": 0.2, "images_height_A": [3.26, 3.49, 3.5, 3.0, 2.35, 2.12], "images_eV": [0.0, 0.12, 0.2, -0.23, -1.4, -1.78], "images_cell_moment_muB": [0.0, 0.0, 0.0, 0.0, 0.0, 0.0]}, {"minimum_eV": -1.78, "height_A": 2.12, "nearest_neighbours_A": {"Se": [2.57, 2.57, 2.59, 2.77]}}, {"hop": "climbed", "top_eV": 0.25, "images_height_A": [2.12, 0.92, 0.31, -0.24, -0.85, -1.37, -1.47, -1.57, -1.6], "images_eV": [-1.78, -1.67, -1.36, -1.18, -0.83, -0.24, 0.25, -0.28, -0.63], "images_cell_moment_muB": [0.0, 0.0, 0.0, 0.0, 0.0, 0.0, 0.0, 0.0, 2.0]}, {"minimum_eV": -0.63, "height_A": -1.6, "nearest_neighbours_A": {"Pt": [2.67, 2.67], "Se": [2.68]}}], "crosses_this_far_from_the_axis_A": 1.3}, "structures": {"about": "Cartesian positions in Å, from r²SCAN+rVV10, of the guest and of 24 of the sheet's atoms about its way.", "cell": [[14.737, 0.0, 0.0], [-7.368, 12.763, 0.0], [0.0, 0.0, 17.0]], "empty": ["Se 1.89 -1.15 1.36", "Se 0.00 -0.21 -0.15", "Pt -1.84 3.14 -0.05", "Se 0.00 2.02 1.21", "Se -1.96 1.08 -1.46", "Pt 1.82 -3.24 0.06", "Se 3.75 -4.32 1.33", "Se 1.82 -5.30 -1.30", "Pt 3.67 -0.04 -0.03", "Se 5.50 -1.11 1.29", "Se 3.62 -2.17 -1.35", "Pt 1.84 3.14 -0.05", "Se 3.67 2.09 1.30", "Se 1.96 1.08 -1.46", "Se 0.00 4.22 -1.39", "Se -3.75 -4.32 1.33", "Pt -3.67 -0.04 -0.03", "Se -1.89 -1.15 1.36", "Se -3.62 -2.17 -1.35", "Se -3.67 2.09 1.30", "Pt 0.00 -6.42 0.01", "Pt -1.82 -3.24 0.06", "Se 0.00 -4.28 1.34", "Se -1.82 -5.30 -1.30"], "landing_from_above": ["Cd 0.00 -2.15 3.31", "Se 1.94 -1.14 1.42", "Se 0.00 -0.16 -0.12", "Pt -1.84 3.14 -0.05", "Se 0.00 2.03 1.23", "Se -1.92 1.06 -1.44", "Pt 1.83 -3.24 0.12", "Se 3.77 -4.33 1.35", "Se 1.82 -5.27 -1.28", "Pt 3.69 -0.03 -0.06", "Se 5.51 -1.10 1.27", "Se 3.59 -2.19 -1.33", "Pt 1.84 3.14 -0.05", "Se 3.69 2.08 1.28", "Se 1.92 1.06 -1.44", "Se 0.00 4.22 -1.39", "Se -3.77 -4.33 1.35", "Pt -3.69 -0.03 -0.06", "Se -1.94 -1.14 1.42", "Se -3.59 -2.19 -1.33", "Se -3.69 2.08 1.28", "Pt 0.00 -6.43 -0.03", "Pt -1.83 -3.24 0.12", "Se 0.00 -4.32 1.39", "Se -1.82 -5.27 -1.29"], "landing_from_below": ["Cd 0.00 -2.26 -1.65", "Se 1.91 -1.21 1.30", "Se 0.00 -0.04 -0.14", "Pt -1.84 3.17 0.01", "Se 0.00 2.26 1.41", "Se -1.94 1.13 -1.44", "Pt 1.89 -3.28 -0.06", "Se 3.80 -4.35 1.39", "Se 1.86 -5.39 -1.36", "Pt 3.68 -0.04 -0.05", "Se 5.50 -1.10 1.28", "Se 3.69 -2.18 -1.38", "Pt 1.84 3.17 0.01", "Se 3.68 2.07 1.30", "Se 1.94 1.13 -1.44", "Se 0.00 4.23 -1.33", "Se -3.80 -4.35 1.39", "Pt -3.68 -0.04 -0.05", "Se -1.91 -1.21 1.30", "Se -3.69 -2.18 -1.38", "Se -3.68 2.07 1.30", "Pt 0.00 -6.44 -0.04", "Pt -1.89 -3.28 -0.06", "Se 0.00 -4.28 1.23", "Se -1.86 -5.39 -1.36"], "deepest_minimum": ["Cd 0.00 0.00 -0.02", "Se 1.99 -1.15 1.39", "Se 0.00 -2.31 -1.39", "Pt -1.86 3.22 0.00", "Se 0.00 2.30 1.39", "Se -2.00 1.15 -1.40", "Pt 1.86 -3.22 0.00", "Se 3.70 -4.26 1.34", "Se 1.84 -5.33 -1.34", "Pt 3.72 0.00 0.00", "Se 5.54 -1.07 1.34", "Se 3.70 -2.13 -1.33", "Pt 1.86 3.22 0.00", "Se 3.70 2.13 1.33", "Se 2.00 1.15 -1.39", "Se 0.00 4.27 -1.33", "Se -3.70 -4.26 1.34", "Pt -3.72 0.00 0.00", "Se -1.99 -1.15 1.39", "Se -3.70 -2.13 -1.33", "Se -3.70 2.13 1.33", "Pt 0.00 -6.39 0.00", "Pt -1.86 -3.22 0.00", "Se 0.00 -4.27 1.33", "Se -1.84 -5.33 -1.34"], "top_of_the_path": ["Cd 0.00 -2.56 -1.56", "Se 1.96 -1.24 1.37", "Se 0.00 0.04 -1.43", "Pt -1.85 3.17 -0.06", "Se 0.00 2.33 1.38", "Se -2.09 1.22 -1.56", "Pt 1.90 -3.31 0.08", "Se 3.78 -4.34 1.42", "Se 1.82 -5.40 -1.30", "Pt 3.64 -0.05 -0.04", "Se 5.48 -1.08 1.29", "Se 3.65 -2.21 -1.32", "Pt 1.85 3.17 -0.06", "Se 3.65 2.07 1.30", "Se 2.09 1.22 -1.56", "Se 0.00 4.25 -1.36", "Se -3.78 -4.34 1.42", "Pt -3.64 -0.05 -0.04", "Se -1.96 -1.24 1.37", "Se -3.65 -2.21 -1.32", "Se -3.65 2.07 1.30", "Pt 0.00 -6.45 0.06", "Pt -1.90 -3.31 0.08", "Se 0.00 -4.32 1.37", "Se -1.82 -5.40 -1.30"]}, "notes_on_the_results": {"doubts": ["The finer k-mesh moved r²SCAN+rVV10's binding energy from 2.87 to 3.19 eV, so it probably depends on the cell's size too.", "The finer k-mesh moved r²SCAN+rVV10's barrier from 0.25 to -0.19 eV, so it probably depends on the cell's size too."]}, "run_times": ["relaxation with r²SCAN+rVV10 in our DFT code (3 atoms): 9 s on 8 vCPUs (AMD EPYC).", "starting structures, relaxed by the learned potential PET-MAD-S 1.6 (47 atoms): 36 s on 4 vCPUs (AMD EPYC).", "r²SCAN+rVV10 relaxations in our DFT code, with searches for lower electronic states, 32 runs (47 to 48 atoms): 65 to 865 s each on 16 vCPUs (AMD EPYC, Intel Xeon, Intel Xeon 6975P-C).", "a search for resting places and paths, by the learned potential PET-MAD-S 1.6 (48 atoms): 415 s on 8 vCPUs (AMD EPYC).", "r²SCAN+rVV10 climbing elastic band in our DFT code, with a search for lower electronic states at its top, 2 runs (48 atoms): 1,226 to 5,849 s each on 16 vCPUs (AMD EPYC, Intel Xeon).", "single points in our DFT code, with searches for lower electronic states, by r²SCAN+rVV10, rev-vdW-DF2, RPBE, 6 runs (1 to 48 atoms): 96 to 2,598 s each on 16 vCPUs (AMD EPYC, AMD EPYC 9755, Intel Xeon).", "HSE06+rVV10 single point in our DFT code, started from r²SCAN+rVV10's, with searches for lower electronic states, 5 runs (1 to 48 atoms): 15 to 94 s each on one H100.", "single points in our DFT code, with searches for lower electronic states, by r²SCAN+rVV10 (47 atoms): 477 s on 16 vCPUs (Intel Xeon).", "HSE06+rVV10 single point in our DFT code, started from r²SCAN+rVV10's, with searches for lower electronic states (47 atoms): 75 s on one H200.", "r²SCAN+rVV10 relaxation of the solid metal in our DFT code (2 atoms): 46 s on 8 vCPUs (Intel Xeon)."]}